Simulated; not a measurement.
{"material": "Ag(111) on VSi-ended V₃Si(001) (A15 structure)", "family": "metal films on silicides and a germanide", "design": {"metal": "Ag(111)", "substrate": "V3Si(001):VSi"}, "interface": "Ag(111) on VSi-ended V₃Si(001) (A15 structure)", "metal_structure": "fcc", "model": "A clean film on a clean face, at 0 K. It is strained to a common cell with at least six of its atoms to a layer, and never to a smaller one or a multiple of that, even where the two lattices match, so it usually meets the face at many different sites. The work of adhesion is the work to part them, or twice the metal's surface energy if that is less. The contact angle follows from it by the Young–Dupré equation.", "method": "r²SCAN+rVV10 with PAW at 450 eV, in the DFT code. The learned potential PET-MAD searched for the face's reconstruction and the film's placing, and DFT relaxed the lowest that it found, with the ceramic's lower half held and the film's outer layers rigid. There is no dipole correction. Each material's crystal and surface energy, and an insulator's band edges, were calculated once beforehand, and aren't among this design's timed runs.", "check_against_measurements": {"summary": "No measurement of wetting was found for these crystals, so the values are unchecked. On insulating oxides and halides, the same method's changes were 0.73 J/m² off, against 0.84 for predicting none.", "properties": {}}, "warnings": ["This face's ending names its highest atoms, or an ionic crystal's highest cation, which needn't make up its whole outer plane."], "work_of_adhesion_J_per_m2": 2.48, "work_to_part_J_per_m2": 2.66, "work_to_part_before_sides_relax_J_per_m2": 2.84, "work_to_part_by_PET_MAD_J_per_m2": 2.14, "given_back_as_sides_relax_J_per_m2": {"film": 0.11, "ceramic": 0.07}, "contact_angle_degrees": 0, "metal_surface_energy_J_per_m2": 1.24, "ceramic_surface_energy_mean_of_both_faces_J_per_m2": 2.97, "first_layer_above_highest_ceramic_atom_angstrom": 2.28, "first_layer_to_nearest_ceramic_atom": {"Ag–V": {"least_angstrom": 2.6, "mean_angstrom": 2.76, "film_atoms": 15, "film_atoms_near_the_least": 14, "near_means_within_angstrom": 0.35}, "Ag–Si": {"least_angstrom": 2.55, "mean_angstrom": 3.0, "film_atoms": 15, "film_atoms_near_the_least": 8, "near_means_within_angstrom": 0.35}}, "in_the_top_angstrom_of_a_cell_of_the_bare_face": "1 Si and 3 V", "area_angstrom2": 109.0, "film_principal_strains": [0.0246, -0.0141], "angle_as_laid_between_film_shortest_in_plane_bond_and_face_shortest_repeat_degrees": 12.5, "k_mesh": [3, 3, 1], "crystals": ["V₃Si is indexed in Pm-3n, with a = 4.668 Å, as DFT relaxed it. It started from the Crystallography Open Database's entry 2300555, which PET-MAD relaxed first."], "structure_relaxed_by_PET_MAD": {"cell_angstrom": [[4.668, 9.337, 0.0], [-9.337, 4.668, 0.0], [0.0, 0.0, 28.51]], "elements": ["V", "V", "V", "V", "V", "V", "V", "V", "V", "V", "Si", "Si", "Si", "Si", "Si", "V", "V", "V", "V", "V", "V", "V", "V", "V", "V", "V", "V", "V", "V", "V", "Si", "Si", "Si", "Si", "Si", "V", "V", "V", "V", "V", "V", "V", "V", "V", "V", "V", "V", "V", "V", "V", "Si", "Si", "Si", "Si", "Si", "V", "V", "V", "V", "V", "V", "V", "V", "V", "V", "V", "V", "V", "V", "V", "Si", "Si", "Si", "Si", "Si", "V", "V", "V", "V", "V", "Ag", "Ag", "Ag", "Ag", "Ag", "Ag", "Ag", "Ag", "Ag", "Ag", "Ag", "Ag", "Ag", "Ag", "Ag", "Ag", "Ag", "Ag", "Ag", "Ag", "Ag", "Ag", "Ag", "Ag", "Ag", "Ag", "Ag", "Ag", "Ag", "Ag", "Ag", "Ag", "Ag", "Ag", "Ag", "Ag", "Ag", "Ag", "Ag", "Ag", "Ag", "Ag", "Ag", "Ag", "Ag", "Ag", "Ag", "Ag", "Ag", "Ag", "Ag", "Ag", "Ag", "Ag", "Ag", "Ag", "Ag", "Ag", "Ag", "Ag"], "positions_angstrom": [[2.25, 10.529, 13.501], [-2.256, 5.836, 13.485], [-2.382, 10.478, 13.508], [-6.948, 5.82, 13.53], [2.363, 5.917, 13.53], [-2.243, 3.52, 13.473], [-2.394, 8.1, 13.498], [-6.96, 3.483, 13.534], [-7.002, 8.145, 13.52], [2.254, 8.218, 13.499], [-4.598, 4.658, 13.544], [-4.701, 9.313, 13.488], [4.65, 9.358, 13.561], [0.074, 4.718, 13.502], [-0.086, 9.313, 13.517], [-0.004, 11.664, 12.58], [-4.669, 6.981, 12.529], [-4.668, 11.683, 12.601], [0.02, 2.345, 12.594], [0.005, 7.016, 12.483], [-3.489, 4.661, 11.23], [-3.487, 9.337, 11.255], [-8.161, 4.664, 11.272], [1.196, 4.67, 11.237], [1.176, 9.346, 11.258], [-1.168, 4.662, 11.252], [-1.183, 9.336, 11.226], [-5.837, 4.663, 11.27], [-5.853, 9.338, 11.248], [3.504, 9.345, 11.254], [-2.328, 2.333, 11.254], [-2.336, 6.998, 11.238], [-2.338, 11.67, 11.274], [-7.001, 6.997, 11.272], [2.345, 7.01, 11.261], [-4.67, 2.337, 10.132], [-4.67, 7.0, 10.123], [-4.665, 11.678, 10.137], [0.012, 2.332, 10.134], [0.008, 7.006, 10.114], [-2.334, 1.167, 8.934], [-2.334, 5.836, 8.934], [-2.334, 10.504, 8.934], [-7.003, 5.836, 8.934], [2.334, 5.836, 8.934], [-2.334, 3.501, 8.934], [-2.334, 8.17, 8.934], [-7.003, 3.501, 8.934], [-7.003, 8.17, 8.934], [2.334, 8.17, 8.934], [-4.668, 4.668, 8.934], [-4.668, 9.337, 8.934], [0.0, 0.0, 8.934], [0.0, 4.668, 8.934], [0.0, 9.337, 8.934], [-0.0, 11.671, 7.685], [-4.668, 7.002, 7.685], [-4.668, 11.671, 7.685], [-0.0, 2.334, 7.685], [-0.0, 7.002, 7.685], [-3.548, 4.669, 6.643], [-3.548, 9.337, 6.643], [-8.217, 4.669, 6.643], [1.12, 4.669, 6.643], [1.12, 9.337, 6.643], [-1.12, 4.668, 6.643], [-1.12, 9.336, 6.643], [-5.788, 4.668, 6.643], [-5.788, 9.336, 6.643], [3.548, 9.336, 6.643], [-2.334, 2.334, 6.595], [-2.334, 7.002, 6.595], [-2.334, 11.671, 6.595], [-7.002, 7.002, 6.595], [2.334, 7.002, 6.595], [0.0, 11.671, 5.5], [-4.668, 7.002, 5.5], [-4.668, 11.671, 5.5], [0.0, 2.334, 5.5], [0.0, 7.002, 5.5], [-0.919, 14.202, 15.942], [-1.418, 11.397, 15.906], [2.654, 17.967, 16.046], [1.918, 15.178, 16.052], [-3.07, 16.103, 15.95], [-3.657, 13.239, 15.898], [-4.232, 10.459, 15.745], [-0.217, 16.915, 15.461], [-5.281, 17.94, 15.846], [-5.79, 15.136, 15.88], [-6.404, 12.242, 15.986], [-2.398, 18.835, 16.029], [1.283, 12.325, 15.855], [-8.53, 14.176, 15.914], [-4.588, 20.771, 15.36], [0.265, 15.409, 18.289], [-0.317, 12.602, 18.283], [-0.903, 9.813, 18.322], [3.142, 16.338, 18.298], [-1.863, 17.247, 18.284], [-2.531, 14.446, 18.298], [-3.133, 11.626, 18.242], [0.892, 18.172, 18.222], [-4.085, 19.13, 18.25], [-4.693, 16.346, 18.279], [-5.297, 13.535, 18.289], [-1.223, 20.055, 18.314], [-6.871, 18.194, 18.29], [-7.473, 15.395, 18.267], [-8.12, 12.557, 18.241], [1.456, 16.591, 20.657], [0.833, 13.79, 20.657], [0.211, 10.989, 20.657], [-0.412, 8.188, 20.657], [-0.723, 18.458, 20.657], [-1.345, 15.657, 20.657], [-1.968, 12.856, 20.657], [-2.59, 10.055, 20.657], [-2.901, 20.326, 20.657], [-3.524, 17.524, 20.657], [-4.146, 14.724, 20.657], [-4.769, 11.922, 20.657], [-5.702, 19.392, 20.657], [-6.325, 16.591, 20.657], [-6.947, 13.79, 20.657], [-0.826, 14.101, 23.01], [-1.449, 11.3, 23.01], [2.597, 17.836, 23.01], [1.975, 15.035, 23.01], [-3.005, 15.968, 23.01], [-3.628, 13.167, 23.01], [-4.25, 10.366, 23.01], [-0.204, 16.902, 23.01], [-5.184, 17.836, 23.01], [-5.806, 15.035, 23.01], [-6.428, 12.234, 23.01], [-2.382, 18.769, 23.01], [1.352, 12.234, 23.01], [-8.607, 14.101, 23.01], [-4.561, 20.637, 23.01]]}, "structure_relaxed_by_DFT": {"cell_angstrom": [[4.668, 9.337, 0.0], [-9.337, 4.668, 0.0], [0.0, 0.0, 28.51]], "elements": ["V", "V", "V", "V", "V", "V", "V", "V", "V", "V", "Si", "Si", "Si", "Si", "Si", "V", "V", "V", "V", "V", "V", "V", "V", "V", "V", "V", "V", "V", "V", "V", "Si", "Si", "Si", "Si", "Si", "V", "V", "V", "V", "V", "V", "V", "V", "V", "V", "V", "V", "V", "V", "V", "Si", "Si", "Si", "Si", "Si", "V", "V", "V", "V", "V", "V", "V", "V", "V", "V", "V", "V", "V", "V", "V", "Si", "Si", "Si", "Si", "Si", "V", "V", "V", "V", "V", "Ag", "Ag", "Ag", "Ag", "Ag", "Ag", "Ag", "Ag", "Ag", "Ag", "Ag", "Ag", "Ag", "Ag", "Ag", "Ag", "Ag", "Ag", "Ag", "Ag", "Ag", "Ag", "Ag", "Ag", "Ag", "Ag", "Ag", "Ag", "Ag", "Ag", "Ag", "Ag", "Ag", "Ag", "Ag", "Ag", "Ag", "Ag", "Ag", "Ag", "Ag", "Ag", "Ag", "Ag", "Ag", "Ag", "Ag", "Ag", "Ag", "Ag", "Ag", "Ag", "Ag", "Ag", "Ag", "Ag", "Ag", "Ag", "Ag", "Ag"], "positions_angstrom": [[2.263, 10.528, 13.495], [-2.279, 5.822, 13.469], [-2.357, 10.481, 13.519], [-6.958, 5.819, 13.537], [2.356, 5.902, 13.553], [-2.272, 3.497, 13.485], [-2.359, 8.101, 13.508], [-6.962, 3.475, 13.537], [-7.004, 8.144, 13.552], [2.275, 8.205, 13.51], [-4.615, 4.643, 13.486], [-4.686, 9.307, 13.453], [4.656, 9.351, 13.52], [0.056, 4.709, 13.456], [-0.057, 9.314, 13.454], [-0.008, 11.658, 12.576], [-4.666, 6.972, 12.542], [-4.668, 11.673, 12.599], [0.016, 2.344, 12.595], [0.003, 7.013, 12.48], [-3.494, 4.659, 11.214], [-3.497, 9.337, 11.242], [-8.171, 4.667, 11.25], [1.188, 4.663, 11.222], [1.169, 9.337, 11.233], [-1.165, 4.659, 11.238], [-1.184, 9.339, 11.209], [-5.835, 4.664, 11.246], [-5.845, 9.338, 11.237], [3.507, 9.337, 11.24], [-2.329, 2.33, 11.23], [-2.336, 6.999, 11.224], [-2.34, 11.67, 11.253], [-6.998, 6.999, 11.26], [2.342, 7.004, 11.249], [-4.674, 2.334, 10.092], [-4.671, 7.0, 10.096], [-4.671, 11.674, 10.105], [0.012, 2.329, 10.102], [0.005, 7.002, 10.084], [-2.334, 1.167, 8.934], [-2.334, 5.836, 8.934], [-2.334, 10.504, 8.934], [-7.003, 5.836, 8.934], [2.334, 5.836, 8.934], [-2.334, 3.501, 8.934], [-2.334, 8.17, 8.934], [-7.003, 3.501, 8.934], [-7.003, 8.17, 8.934], [2.334, 8.17, 8.934], [-4.668, 4.668, 8.934], [-4.668, 9.337, 8.934], [0.0, 0.0, 8.934], [0.0, 4.668, 8.934], [0.0, 9.337, 8.934], [-0.0, 11.671, 7.685], [-4.668, 7.002, 7.685], [-4.668, 11.671, 7.685], [-0.0, 2.334, 7.685], [-0.0, 7.002, 7.685], [-3.548, 4.669, 6.643], [-3.548, 9.337, 6.643], [-8.217, 4.669, 6.643], [1.12, 4.669, 6.643], [1.12, 9.337, 6.643], [-1.12, 4.668, 6.643], [-1.12, 9.336, 6.643], [-5.788, 4.668, 6.643], [-5.788, 9.336, 6.643], [3.548, 9.336, 6.643], [-2.334, 2.334, 6.595], [-2.334, 7.002, 6.595], [-2.334, 11.671, 6.595], [-7.002, 7.002, 6.595], [2.334, 7.002, 6.595], [0.0, 11.671, 5.5], [-4.668, 7.002, 5.5], [-4.668, 11.671, 5.5], [0.0, 2.334, 5.5], [0.0, 7.002, 5.5], [-0.907, 14.215, 15.871], [-1.438, 11.425, 15.906], [2.614, 18.006, 16.031], [1.945, 15.182, 16.027], [-3.056, 16.117, 15.953], [-3.67, 13.28, 15.863], [-4.263, 10.515, 15.682], [-0.199, 16.951, 15.475], [-5.268, 17.933, 15.802], [-5.796, 15.138, 15.847], [-6.44, 12.252, 15.991], [-2.408, 18.839, 16.018], [1.282, 12.321, 15.86], [-8.558, 14.185, 15.852], [-4.615, 20.772, 15.325], [0.262, 15.411, 18.226], [-0.311, 12.623, 18.241], [-0.896, 9.832, 18.268], [3.134, 16.353, 18.248], [-1.865, 17.254, 18.25], [-2.522, 14.445, 18.237], [-3.146, 11.628, 18.189], [0.868, 18.176, 18.176], [-4.102, 19.131, 18.207], [-4.694, 16.343, 18.235], [-5.293, 13.54, 18.247], [-1.229, 20.061, 18.269], [-6.865, 18.19, 18.235], [-7.477, 15.386, 18.21], [-8.144, 12.563, 18.196], [1.459, 16.586, 20.568], [0.837, 13.785, 20.568], [0.214, 10.984, 20.568], [-0.408, 8.183, 20.568], [-0.719, 18.453, 20.568], [-1.342, 15.652, 20.568], [-1.964, 12.851, 20.568], [-2.587, 10.05, 20.568], [-2.898, 20.32, 20.568], [-3.52, 17.519, 20.568], [-4.143, 14.718, 20.568], [-4.765, 11.917, 20.568], [-5.699, 19.387, 20.568], [-6.321, 16.586, 20.568], [-6.944, 13.785, 20.568], [-0.823, 14.096, 22.921], [-1.445, 11.295, 22.921], [2.601, 17.831, 22.921], [1.978, 15.03, 22.921], [-3.002, 15.963, 22.921], [-3.624, 13.162, 22.921], [-4.246, 10.361, 22.921], [-0.2, 16.897, 22.921], [-5.18, 17.831, 22.921], [-5.803, 15.03, 22.921], [-6.425, 12.228, 22.921], [-2.379, 18.764, 22.921], [1.356, 12.228, 22.921], [-8.604, 14.096, 22.921], [-4.558, 20.632, 22.921]]}, "work_of_adhesion_is_capped": "The calculated work to part is larger than the metal's own work of cohesion, so the work of adhesion is the latter. The work to part is the interface's, and a margin of under about 0.1 J/m² doesn't settle which would break first.", "run_times": ["search of a film's placings with PET-MAD (140 atoms): 89 s on 16 vCPUs (AMD EPYC).", "r²SCAN+rVV10 relaxation of a slab, 5 runs (60 to 140 atoms): 99 to 1,221 s each on 16 vCPUs (AMD EPYC, Intel Xeon)."]}